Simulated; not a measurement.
{"material": "amorphous Si₅₂B₄₈ oxynitride with 37% N", "family": "silicate glasses and oxynitrides", "design": {"base": "Si", "second": "B", "second_percent": 48, "third": null, "third_percent": 0, "fourth": null, "fourth_percent": 0, "nitrogen": 37}, "nominal_atomic_percent": {"B": 19.31, "N": 22.11, "O": 37.65, "Si": 20.92}, "method": "One cell of this glass, which learned potentials quenched from the melt and DFT then relaxed. One cell's values scatter about the glass's. Springs kept the hot anions from pairing. So fast a quench leaves more disorder than a real glass has, and the composition may really crystallise or unmix. VASP then calculated the cells in r²SCAN+rVV10 at one k-point, without spin. A cell counts as relaxed if no force is over 0.15 eV/Å. A learned potential proposes how the ions follow a strain or a field, and directions in which it slides are pinned. That can leave one cell's modulus a fifth too high. The moduli are Voigt's averages, an upper bound. Neighbours are counted within 1.32 times the cation's usual distance to its three nearest anions, and their means are over the cations. The mean bond length averages each kind of bond's median. The formation energy is from the elements' crystals and molecules, whose runs had their own cutoff and k-meshes, with no correction. The electrons' responses are plain r²SCAN's. The spectrum is of independent electrons on a finer mesh, with the empty bands raised by HSE06's shift. Tauc's line is fitted where α is 30,000 to 200,000 per cm, and no gap is given where it ends well below the cells' lowest transitions. The index is at 633 nm, from ε∞ in a finite field, with that spectrum's dispersion.", "check_against_measurements": {"summary": "Against measurements on dense films and bulk glasses of oxides and oxynitrides, this method's mean error, and its root-mean-square error in a change, were: density 1% low and 5% (45 cases); Young's modulus 18% low and 21% (29 cases); index 1% high and 3% (34 cases); dielectric constant κ 3% low and 37% (76 cases); Tauc gap 13% low and 23% (31 cases, and 1 with no value). Over amorphous materials of all sorts, they were 1% high and 2% for 50 bond lengths, and 1% high and 13% for 53 coordination numbers. No formation energy or thermal conductivity was compared.", "properties": {"density": {"bar": "met", "least_change_taken_as_resolved": "12%"}, "Young's modulus": {"bar": "missed, with an error in a change of 21% (23% among films), against a bar of 11% and 64% for predicting no change", "least_change_taken_as_resolved": "26%"}, "refractive index": {"bar": "missed, with an error in a change of 4.1% among films, against a bar of 3.5% and 19% for predicting no change", "least_change_taken_as_resolved": "7%"}, "dielectric constant κ": {"bar": "missed, with an error in a change of 37% (45% among films), against a bar of 15% and 90% for predicting no change", "least_change_taken_as_resolved": "57%"}, "Tauc gap": {"bar": "missed, with an error in a change of 23%, against a bar of 9% and 39% for predicting no change", "least_change_taken_as_resolved": "26%"}, "mean bond length": {"bar": "missed, with an error in a change of 2.7% among films, against a bar of 2% and 22% for predicting no change", "least_change_taken_as_resolved": "4%"}, "mean coordination number": {"bar": "missed, with an error in a change of 13% (15% among films), against a bar of 10% and 69% for predicting no change", "least_change_taken_as_resolved": "17%"}}}, "caution": "Some of these results are doubtful; see the notes after them.", "atoms_in_the_cell": {"B": 19, "N": 23, "O": 38, "Si": 22}, "density_g_per_cm3": 2.258, "youngs_modulus_gpa": 86.709, "mean_coordination": 3.512, "mean_bond_length_angstrom": 1.57, "formation_energy_ev_per_atom": -1.968, "static_dielectric_constant": 4.72, "refractive_index": 1.645, "tauc_gap_ev": 5.542, "bulk_modulus_gpa": 71.787, "shear_modulus_gpa": 33.383, "electronic_dielectric_constant": 2.654, "hse06_gap_between_levels_at_gamma_ev": 3.872, "failures": [], "structure_from_the_learned_potential": {"cubic_cell_side_angstrom": 10.869, "positions_angstrom": {"B": [[5.258, 6.15, 1.371], [10.259, 8.417, 5.122], [9.641, 6.313, 3.521], [3.874, 10.081, 1.103], [7.547, 5.932, 0.267], [10.422, 7.765, 9.559], [9.431, 0.948, 8.098], [1.576, 4.501, 5.764], [9.783, 9.943, 8.69], [6.027, 3.244, 8.734], [7.294, 5.699, 2.695], [9.036, 9.774, 3.551], [6.553, 0.731, 4.401], [3.805, 10.027, 7.758], [1.711, 6.625, 9.075], [4.316, 4.098, 1.745], [1.492, 10.521, 8.536], [6.249, 9.851, 10.779], [8.825, 3.661, 0.776]], "N": [[8.785, 0.173, 2.782], [7.624, 9.612, 0.524], [5.207, 4.426, 9.16], [9.682, 0.554, 9.467], [4.352, 3.341, 2.838], [9.343, 8.611, 9.325], [2.426, 9.961, 7.559], [10.608, 10.068, 0.698], [0.366, 9.658, 8.42], [6.977, 1.962, 3.717], [0.51, 6.907, 9.758], [2.135, 7.695, 3.518], [5.029, 10.127, 0.557], [9.001, 10.584, 7.512], [6.686, 6.161, 1.455], [9.178, 9.359, 4.943], [8.239, 4.732, 10.765], [10.645, 5.389, 3.123], [2.829, 3.91, 5.227], [1.583, 0.688, 9.542], [2.649, 10.008, 1.767], [4.44, 4.998, 0.771], [6.479, 9.365, 9.392]], "O": [[0.801, 10.198, 3.301], [4.423, 6.094, 4.401], [10.379, 7.282, 4.275], [6.868, 4.532, 3.216], [7.296, 5.443, 7.983], [8.317, 6.356, 3.303], [5.364, 0.205, 3.969], [7.26, 0.196, 5.414], [5.564, 2.346, 7.853], [5.441, 3.684, 5.177], [9.662, 2.775, 3.425], [0.718, 3.823, 6.562], [2.92, 2.392, 7.903], [2.936, 1.449, 3.889], [3.043, 3.151, 10.353], [3.181, 9.856, 4.573], [10.162, 3.779, 1.082], [1.284, 5.771, 5.373], [5.511, 7.198, 8.425], [4.67, 9.186, 7.155], [4.224, 1.037, 6.07], [4.486, 7.065, 2.028], [2.731, 5.726, 9.523], [1.961, 7.269, 7.856], [8.12, 2.623, 1.357], [0.818, 1.309, 1.033], [7.599, 6.959, 10.262], [7.186, 8.753, 6.816], [2.387, 5.431, 2.958], [9.212, 8.808, 2.578], [1.337, 3.172, 2.95], [4.663, 5.435, 6.835], [4.308, 0.212, 8.512], [0.438, 8.503, 5.977], [9.808, 2.087, 7.427], [7.36, 3.114, 8.98], [0.75, 3.178, 9.109], [9.62, 4.53, 8.299]], "Si": [[3.918, 0.412, 4.644], [5.988, 8.674, 7.931], [2.225, 9.367, 3.372], [8.187, 4.523, 9.016], [5.684, 5.667, 8.064], [0.114, 0.562, 10.512], [10.713, 3.741, 2.627], [8.158, 9.956, 6.219], [3.754, 4.598, 10.042], [7.836, 8.555, 10.056], [4.292, 4.816, 5.429], [9.013, 9.958, 1.403], [1.109, 6.277, 3.817], [4.235, 1.525, 7.585], [5.972, 3.301, 3.718], [2.094, 2.302, 9.297], [0.99, 10.684, 1.729], [10.662, 3.4, 7.823], [8.448, 1.849, 2.821], [3.451, 6.635, 3.212], [2.753, 3.048, 3.73], [1.28, 8.674, 7.358]]}}, "structure_relaxed_by_dft": {"cubic_cell_side_angstrom": 10.884, "positions_angstrom": {"B": [[5.254, 6.157, 1.376], [10.281, 8.441, 5.103], [9.669, 6.339, 3.476], [3.875, 10.093, 1.088], [7.547, 5.926, 0.261], [10.434, 7.773, 9.61], [9.433, 0.955, 8.121], [1.569, 4.503, 5.773], [9.79, 9.955, 8.702], [6.046, 3.246, 8.78], [7.295, 5.71, 2.69], [9.048, 9.798, 3.548], [6.578, 0.759, 4.396], [3.807, 10.029, 7.755], [1.708, 6.635, 9.11], [4.284, 4.089, 1.726], [1.492, 10.538, 8.537], [6.249, 9.855, 10.779], [8.853, 3.673, 0.757]], "N": [[8.811, 0.187, 2.768], [7.631, 9.621, 0.518], [5.229, 4.43, 9.206], [9.688, 0.569, 9.493], [4.345, 3.363, 2.843], [9.357, 8.613, 9.339], [2.427, 9.958, 7.568], [10.624, 10.067, 0.696], [0.35, 9.69, 8.415], [6.997, 1.986, 3.706], [0.531, 6.943, 9.823], [2.164, 7.71, 3.561], [5.03, 10.148, 0.536], [8.994, 10.606, 7.537], [6.682, 6.115, 1.438], [9.2, 9.385, 4.94], [8.277, 4.749, 10.767], [10.677, 5.408, 3.113], [2.82, 3.914, 5.237], [1.587, 0.679, 9.561], [2.655, 10.011, 1.777], [4.407, 5.02, 0.779], [6.488, 9.365, 9.391]], "O": [[0.807, 10.192, 3.307], [4.426, 6.08, 4.447], [10.418, 7.318, 4.233], [6.858, 4.573, 3.27], [7.3, 5.438, 7.989], [8.352, 6.358, 3.256], [5.375, 0.242, 3.979], [7.287, 0.215, 5.41], [5.561, 2.334, 7.924], [5.429, 3.654, 5.183], [9.679, 2.799, 3.415], [0.721, 3.82, 6.582], [2.916, 2.383, 7.917], [2.936, 1.463, 3.894], [3.034, 3.153, 10.373], [3.195, 9.893, 4.589], [10.193, 3.784, 1.068], [1.256, 5.769, 5.383], [5.522, 7.206, 8.405], [4.69, 9.21, 7.141], [4.227, 1.059, 6.086], [4.521, 7.064, 2.085], [2.736, 5.73, 9.521], [1.93, 7.28, 7.881], [8.144, 2.631, 1.339], [0.823, 1.288, 1.044], [7.592, 6.969, 10.278], [7.215, 8.768, 6.813], [2.401, 5.45, 2.973], [9.219, 8.824, 2.574], [1.342, 3.189, 2.945], [4.652, 5.387, 6.879], [4.302, 0.196, 8.522], [0.433, 8.502, 5.979], [9.823, 2.089, 7.442], [7.388, 3.121, 9.002], [0.746, 3.173, 9.127], [9.642, 4.539, 8.299]], "Si": [[3.929, 0.439, 4.654], [6.005, 8.684, 7.918], [2.246, 9.379, 3.394], [8.211, 4.537, 9.024], [5.685, 5.662, 8.089], [0.117, 0.547, 10.524], [10.738, 3.761, 2.616], [8.178, 9.986, 6.22], [3.754, 4.604, 10.065], [7.847, 8.56, 10.065], [4.288, 4.792, 5.459], [9.023, 9.97, 1.397], [1.117, 6.295, 3.827], [4.24, 1.52, 7.608], [5.969, 3.317, 3.71], [2.094, 2.297, 9.315], [0.995, 10.67, 1.733], [10.68, 3.399, 7.832], [8.465, 1.87, 2.812], [3.473, 6.644, 3.257], [2.753, 3.066, 3.734], [1.262, 8.689, 7.368]]}}, "notes_on_the_results": {"known_limit": "Over the 6 cells of amorphous Si₅₂B₄₈ oxynitride with 37% N, 17 of the 116 B atoms have only two neighbours. The learned potential's fast quench often leaves such atoms, so boron's coordination here, and the properties that depend on it, needn't be a real glass's."}, "run_times": ["melt and quench on the learned potential PET-MAD-S 1.6 (with VASP's single points, to correct its pressure), 6 runs (97 to 102 atoms): 5,414 to 8,262 s each on 4 vCPUs (AMD EPYC).", "r²SCAN+rVV10 relaxation in VASP, 6 runs (97 to 102 atoms): 357 to 521 s each on 16 vCPUs (AMD EPYC).", "r²SCAN response to a field in VASP, 4 runs (97 to 102 atoms): 1,184 to 1,527 s each on 16 vCPUs (AMD EPYC).", "r²SCAN+rVV10 force constants in VASP, 4 runs (97 to 102 atoms): 342 to 993 s each on 16 vCPUs (AMD EPYC).", "r²SCAN+rVV10 elastic constants in VASP, 6 runs (97 to 102 atoms): 545 to 1,250 s each on 16 vCPUs (AMD EPYC).", "HSE06 levels in VASP, 4 runs (97 to 102 atoms): 117 to 247 s each on 16 vCPUs (AMD EPYC).", "r²SCAN optical spectrum in VASP, 4 runs (97 to 102 atoms): 336 to 519 s each on 16 vCPUs (AMD EPYC).", "r²SCAN response to a field in VASP (again, by damped steps, as the Born charges had missed their sum rule), 3 runs (99 to 102 atoms): 1,108 to 2,759 s each on 16 vCPUs (AMD EPYC, Intel Xeon)."]}